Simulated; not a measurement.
{"film": "amorphous In–Ga–Zn oxide (In:Ga:Zn = 5:1:3)", "defect": "one added F", "series": "Added F atoms in amorphous In–Ga–Zn oxide (In:Ga:Zn = 5:1:3), from site to site", "method": "Plane-wave PAW DFT in our DFT code, at the one k-point (¼, ¼, ¼) and at the film's own fixed lattice. r²SCAN found the structures, with the middle of a smooth cutoff at 330 eV in the searches and then at 540 eV. HSE06, DD-PBE0 and HISS are single points at those structures, at 510 eV. DD-PBE0 has 1/ε∞ = 0.255 of exact exchange, by the film's calculated ε∞, and HISS is a double range-separated hybrid. An even number of electrons was relaxed without spin, and then tested for a lower magnetic state in r²SCAN, but not in the hybrids. \"HSE06, relaxed\" is no single point, but has each structure converged again in HSE06. At each charge DFT relaxed starting structures about the site. Where a first round of those gave a form of the wanted sort, with an even number of electrons, a learned potential proposed more. The lowest form of that sort was taken, which needn't be the lowest in the cell. Where hops were searched, it then settled, step by step, into any lower minimum that it reaches with its charge kept, either over less than 0.2 eV or, if that minimum is no hop away, by a way no higher than its lowest hop. The film wasn't annealed about it. Only the ion F⁻ was searched, between the film's atoms or in the place of an O that it pushes out. The first starts lay within about 3.5 Å of the chosen O, and were followed wherever they relaxed to. A formation energy has the Fermi level at the same method's conduction edge, counts F from ½F₂ at rest, and has Kumagai and Oba's correction for a charge's images. The edges are from a 2×2×2 mesh through Γ. Electrons that spread over more than a quarter of the atoms are the band's, and give no value. Atoms' charges and spins, lengths and harmonic wavenumbers are r²SCAN's, the last with all but the defect's own atoms held. A free energy adds the ideal gases, those atoms' modes and an O₂'s spin states, less the chosen O's three modes for each O of the film that those atoms include or replace, and no other change in the film's vibrations or edges. To see whether the glass itself had relaxed, each of r²SCAN's forms was undone and relaxed, which can miss a gain. A form one hop away wasn't, and may include one. It's the end of a hop that was recorded, and others may end lower. In, Ga and Zn count as bonded to O, F or N within 2.65, 2.35 and 2.5 Å, and to Cl within 0.35 more. Two anions are bonded within 2.1 Å, or 2.3 with Cl. A metal's count of O leaves out an added O₂. Its bond to O is broken or made if it passes that length by 0.15 Å on both sides. Coordinates are in Å from the middle of the defect's anions, or from the O that has most of a lone hole, as are a form's distances to the chosen site and to other forms. The film's change leaves out any atom that is added or taken out, with its bonds.", "film's_making": "The film is modelled by 6 cubic, periodic and stoichiometric cells of 168 atoms, with no surface and no hydrogen of their own. A learned potential cooled each from a melt, at 10 K/ps from 1,900 to 700 K, at no pressure. 2 more of this film's cells were dropped for beginning to crystallise. r²SCAN relaxed the cells to zero pressure, though a cube keeps a shear stress of about 1 GPa, and aged them: it put a vacancy (neutral, and +2) or a proton at each O, or a hydride beside each metal atom, relaxed, undid that and relaxed again, and kept any form that was over 0.04 eV lower with no O–O or metal–metal bond. A wider search can still find lower ones. A sputtered or ALD film isn't made so, and its structure may differ.", "known_errors": "At 30 sites of ten such defects in three compositions, r²SCAN's search was repeated with up to twice the starts and other random shakes. Of their 55 forms, 51 kept their energy within 0.05 eV. The other four differed by 0.3 to 0.5 eV (20 to 35% of r²SCAN's mean gap), two each way, so a search can miss a lower form. In cells four times as large, relaxed again in r²SCAN at the lower cutoff and with no new search, 55 formation energies moved by 0.13 eV, and 39 levels by 0.12 (root mean squares; both about 9% of that gap). Those of charged added O, of two holes and of two trapped electrons moved by up to 0.5. At the same structures, 16 r²SCAN levels differed in VASP by 0.04 eV, and 47 formation energies by 0.08 (root mean squares; 3 and 6% of that gap).", "lab_check": "No energy or level of this defect in an amorphous film was compared with a measurement, so those and their trends with composition are unchecked. In crystals, the enthalpies of making ZnF₂ and GaF₃ from their metals' oxides and F₂, with O₂ given off, were compared with measured ones, at 298 K and with r²SCAN's harmonic modes. HSE06's were 2.5% off (0.05 eV for each F; a root mean square), within our bar of 0.2 eV, r²SCAN's and DD-PBE0's 3%, and HISS's 6%. HSE06's gap of amorphous InGaZnO₄ is 21% under measured ones, and DD-PBE0's and HISS's are 8 to 9% over.", "cell": {"atoms": "In40 Ga8 Zn24 O96", "side_Å": 12.97, "film's_density_g/cm³": 6.31}, "site": "cell 5, site 89, an O that was chosen at random, apart from its cell's others", "cell's_gap_eV": {"r²SCAN": 0.99, "HSE06": 2.06, "DD-PBE0": 2.79, "HISS": 2.96, "HSE06, relaxed": 2.12}, "calculated_static_permittivity_in_the_correction": 14.3, "charges": [{"charge": "−1", "starting_structures": "45", "it_is": "a fluoride ion", "its_anions": [{"atom": "F", "its_metals_(and_how_many_O_each_has)": "In at 2.16 Å (5 O), In at 2.23 Å (5 O), Zn at 2.30 Å (4 O)", "Bader_charge_e": -0.81}], "from_the_chosen_site_Å": 2.53, "film's_change": {"furthest_move": "O by 0.94 Å", "move_over_0.5_Å": "1 O", "bonds_made": "1 In–O"}, "atoms_within_3.5_Å_xyz": "F 0.00 0.00 0.00; In 1.24 1.20 1.30; In -0.74 -2.04 0.52; Zn -0.27 -0.29 -2.27; O -0.22 -2.09 -1.59; O -2.46 -0.70 0.70; O 2.63 -0.19 0.45; O -0.63 2.07 1.90; O 1.38 0.76 -2.42; O -1.98 0.66 -2.12; Ga 2.70 -0.02 -1.37; O 1.22 -0.22 2.80; O 1.26 2.84 -0.08; Zn -2.14 0.79 2.15; O 1.26 -2.81 0.83; Ga -3.20 -0.09 -0.93", "its_own_atoms'_wavenumbers_cm⁻¹": [396, 235, 222], "formation_energy_eV": {"r²SCAN": -3.2, "HSE06": -3.14, "DD-PBE0": -3.48, "HISS": -3.87, "HSE06, relaxed": -3.16}, "of_which_the_images'_correction_in_r²SCAN_eV": 0.09, "to_add_for_a_free_energy_eV": {"against": "1 bar of F₂", "100 °C": 0.33, "250 °C": 0.45}}], "note_on_the_runs": "A run of rough relaxations has up to four, with the time of all and the steps of the longest.", "run_times": ["rough r²SCAN relaxations of a search, in our DFT code, 13 runs (168 to 169 atoms): 102 to 1,426 s each on 4 vCPUs (AMD EPYC, Intel Xeon).", "relaxations with a learned potential, and not DFT (169 atoms): 5 s on one shared H100.", "r²SCAN relaxation and single point, in our DFT code, 2 runs (168 to 169 atoms): 267 to 293 s each on 8 vCPUs (AMD EPYC, AMD EPYC 9755).", "single points in HSE06, DD-PBE0, HISS, with the search for lower states, in our DFT code (169 atoms): 57 s on one H100.", "HSE06 relaxation and single point, in our DFT code (169 atoms): 28 s on one H100.", "r²SCAN force constants by finite differences, in our DFT code, 2 runs (168 to 169 atoms): 283 to 405 s each on 8 vCPUs (AMD EPYC, AMD EPYC 9755).", "the molecule F₂ in each method, with its modes, in our DFT code (2 atoms): 210 s on 8 vCPUs (AMD EPYC 9755).", "rough r²SCAN relaxations of a search, in our DFT code (168 atoms): 63 s on 8 vCPUs (AMD EPYC).", "single points in HSE06, DD-PBE0, HISS, with the search for lower states, in our DFT code (168 atoms): 54 s on one H200.", "HSE06 relaxation and single point, in our DFT code (168 atoms): 24 s on one H200.", "single points in r²SCAN, HSE06, DD-PBE0, HISS, with the search for lower states, in our DFT code (168 atoms): 136 s on one H200.", "single points in HSE06, with the search for lower states, in our DFT code (168 atoms): 36 s on one H200."]}